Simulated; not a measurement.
{"formula": "V2C", "space_group": "Pbcn", "property": "vacancy", "of": {"defect": "C vacancy", "charge": 0}, "method": {"name": "r²SCAN supercell, relaxed in a fixed cell", "program": "dft", "known_error": "In 25 pure metals the vacancy's energy was 0.3 eV from the measured one on average and up to 1.1 eV off; no alloy or metallic compound was checked, and of magnetic compounds only two oxides, whose O vacancies were 0.3 and 0.9 eV too high."}, "notes": ["It is in a supercell of 96 atoms that repeats every 10.7 Å.", "In the compound the chemical potential of C is at most its element's, and wherever it is lower, the vacancy costs less by as much.", "The remaining notes are on the crystal's structure and ground state.", "A real form can lie above another if it is made at high pressure or temperature. DFT can also misrank two forms, as r²SCAN puts rutile above anatase, and hcp Co above bcc."], "caution": "The crystal's structure or ground state is in some doubt; see the notes after the results.", "values": {"formation_energy_with_its_atom_put_in_its_element_eV": 2.77, "the_same_with_no_atom_moved_eV": 2.88, "element_as": "graphite (space group P6_3/mmc)", "change_of_net_moment_muB": 0.0}, "structure": {"cell": {"a": 4.511, "b": 5.738, "c": 5.002}, "sites": [["V", "8d", 0.2427, 0.1169, 0.0758], ["C", "4c", 0, 0.3746, 0.25]], "relaxed_in": "r²SCAN", "starting_structure": "a measured one from the Crystallography Open Database"}, "ground_state": {"method": "r²SCAN", "program": "dft", "energy_above_hull_meV_per_atom": 9, "magnetic_order": "none"}, "notes_on_the_results": {"notes": ["Relaxing moves the nearest atoms: 6 V by 0.01 Å inwards on average.", "A learned potential (PET-OMat) gave DFT its first guess, and found no other low minimum by pushing the atoms around this vacancy.", "The remaining notes are on the crystal's structure and ground state.", "The crystal lies 9 meV per atom above another structure of this formula, one built by analogy with a form of Nb₂C, in space group Pnma."]}, "run_times": {"this_property": ["The learned potential PET-OMat, relaxations of a supercell with a vacancy (95 atoms, 1 defect position): 34 s on 16 vCPUs (Intel Xeon).", "r²SCAN relaxation in a fixed cell, 2 runs (16 k-points, 4 steps): 81 s (96 atoms) and 1.7 min (95 atoms) on 16 vCPUs (AMD EPYC).", "r²SCAN single point, 5 runs: from 16 s (12 atoms, 1,512 k-points) to 7.6 min (95 atoms, 189 k-points) on 16 vCPUs (AMD EPYC), summing to 15 min.", "r²SCAN single point (12 atoms, 128 k-points): 12 s on 4 vCPUs (AMD EPYC).", "Together these used 4.9 vCPU-hours.", "Its runs, timed or not, include those on the perfect crystal, but not any shared ones behind its element's energy."]}}